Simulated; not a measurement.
{"formula": "SrScRh2", "space_group": "P4/mmm", "property": "orbital make-up of the electronic states", "method": {"name": "r²SCAN, with Löwdin's projections of the states", "program": "our DFT code", "known_error": "In our tests on 61 crystals, our DFT code and VASP agreed within 0.05 eV on a centre and 1 point on a share nine times in ten, but another choice of orbitals often changes a share by 10 to 60% of itself, and typically moves a centre by 0.1 eV, or by 0.3 for an early metal's d and 0.7 for a metal's p."}, "notes": ["Our DFT code projects the states on free atoms' orbitals, made orthogonal by Löwdin's method, and our own script averages over energy, so counts and shares are approximate.", "A shell's centre is the mean energy of the middle 80% of its filled states, over all its element's atoms, and its marks are the means around their 10% and 90% points. Its count includes its share of the bonds, so a formally empty shell has one too.", "Energies are from the Fermi level, and states are counted down to −12 eV, or −17 for Sc 3d. A shell may have gaps between its marks, so its centre is a mean and needn't be a level. Weight in a distant band can pull a mark far out, and the centre too.", "Densities of states are of both spins, and are converged to about 5%, except beside narrow peaks and in dips. Those at the Fermi level are averaged over about 0.1 eV, so beside a steep edge they take in its tail.", "The rest of the states lies in shells that aren't named, such as most elements' outer s, or in no orbital, as between the atoms. Most metals' empty p shells aren't projected on, so their neighbours' counts and shares take in part of that weight.", "The empty d shell of Sr is projected on for the shares, and not for the counts.", "The d shells of Sr and Sc are wide enough to take in part of the neighbours' states, so their weight in the filled states and at the Fermi level can be too high."], "values": {"filled_shells": {"Sc 3d": {"electrons_per_atom": 1.7, "centre_eV": -2.29, "lower_mark_eV": -3.3, "upper_mark_eV": -0.7}, "Rh 4d": {"electrons_per_atom": 8.7, "centre_eV": -1.97, "lower_mark_eV": -3.1, "upper_mark_eV": -0.9}}, "states_at_the_fermi_level_per_eV_per_atom": 0.45, "mean_states_per_eV_per_atom_in_ranges_from_the_fermi_level": {"−1.5 to 0 eV": 1.19, "−0.3 to 0 eV": 0.46, "0 to 0.3 eV": 0.4, "0 to 1.5 eV": 0.48}, "shares_at_the_fermi_level_percent": {"Rh 4d": 39, "Sr 4d": 21, "Sc 3d": 15, "the rest": 25}, "states_at_the_fermi_level_per_eV_per_atom_of_its_element": {"Sr 4d": 0.38, "Sc 3d": 0.26, "Rh 4d": 0.34}}, "structure": {"cell": {"a": 3.294, "c": 7.201}, "sites": [["Sr", "1a", 0, 0, 0], ["Sc", "1b", 0, 0, 0.5], ["Rh", "2h", 0.5, 0.5, 0.295]], "relaxed_in": "r²SCAN", "starting_structure": "a calculated one from the Alexandria database"}, "ground_state": {"method": "r²SCAN", "program": "our DFT code", "energy_above_hull_meV_per_atom": 99, "magnetic_order": "none"}, "notes_on_the_results": {"notes": ["Within 1.5 eV of the Fermi level the density of states, per eV and atom and averaged over about 0.1 eV, is highest (2.12) at −1.35 eV. Within 1.5 eV of the Fermi level it is lowest (0.37) at +0.65 eV."]}, "run_times": {"this_property": ["Our DFT code, r²SCAN single point with density of states, 2 runs (4 atoms, 605 k-points, 3,600-point k-mesh for the density of states): 26 to 35 s each on 4 vCPUs (Intel Xeon).", "Of these, the runs added for the analysis of the shells (methods run: r²SCAN) used 2.3 vCPU-minutes.", "Of these, the runs added for the analysis of the Fermi level (methods run: r²SCAN) used 1.7 vCPU-minutes.", "A calculation may also rest on runs that weren't added for it."]}}